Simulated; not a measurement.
{"formula": "AgGaSnSe4", "space_group": "I-4", "property": "Raman spectrum", "method": {"name": "harmonic modes at Γ, from force constants by displacements in r²SCAN+rVV10, and Born charges and Raman tensors by perturbation theory in r²SCAN, with Placzek's formula for a powder's areas at 532 nm and 300 K, off resonance", "program": "The DFT code, with our own scripts for the modes, their symmetries and their areas", "known_error": "In our tests on 40 insulators, half of 110 measured Raman lines were met within 1.4%, and nine in ten within 7%; the line of largest area was the one that is measured strongest in 8 of 10 crystals (whose spectra we took from memory), and no efficiency was set against a measured one."}, "notes": ["Strongest means of largest area. Widths aren't calculated, and a narrow line may stand taller.", "Only a few kinds of bond are examined in naming a mode's motion, so it may also stretch others.", "Stability away from Γ wasn't calculated.", "The values leave out spin–orbit coupling.", "The remaining notes are on the crystal's structure and ground state.", "r²SCAN+rVV10 puts Cu's and Ag's filled d levels too high, so such a compound's gap is typically 0.6 to 1.1 eV too narrow, and can close."], "caution": "Some of these results are doubtful; see the notes after them.", "values": {"lines_allowed_by_symmetry": 13, "strongest_line_cm-1": 174, "strongest_line_percent_of_area": 50, "strongest_line_efficiency_1e-9_per_cm_per_sr": 9700, "total_efficiency_1e-9_per_cm_per_sr": 19000, "lines": [{"frequency_cm-1": 46, "symmetry": "E", "area_percent_of_strongest": null, "kinetic_energy_and_motion": "Ag 47%, Se 40%"}, {"frequency_cm-1": 62, "symmetry": "B", "area_percent_of_strongest": 2, "kinetic_energy_and_motion": "Ag 59%, Se 19%"}, {"frequency_cm-1": 92, "symmetry": "E", "area_percent_of_strongest": 11, "kinetic_energy_and_motion": "Se 49%, Ga 30%, Sn 19%"}, {"frequency_cm-1": 109, "symmetry": "B", "area_percent_of_strongest": 5, "kinetic_energy_and_motion": "Se 58%, Sn 36%"}, {"frequency_cm-1": 131, "symmetry": "A", "area_percent_of_strongest": 34, "kinetic_energy_and_motion": "Se 100%"}, {"frequency_cm-1": 144, "symmetry": "E", "area_percent_of_strongest": 17, "kinetic_energy_and_motion": "Se 61%, Ag 35%"}, {"frequency_cm-1": 157, "symmetry": "B", "area_percent_of_strongest": 5, "kinetic_energy_and_motion": "Se 60%, Ag 20%, Ga 18%"}, {"frequency_cm-1": 174, "symmetry": "A", "area_percent_of_strongest": 100, "kinetic_energy_and_motion": "Se 100%"}, {"frequency_cm-1": 199, "symmetry": "A", "area_percent_of_strongest": 16, "kinetic_energy_and_motion": "Se 100%"}, {"frequency_cm-1": 211, "symmetry": "B", "area_percent_of_strongest": 4, "kinetic_energy_and_motion": "Se 65%, Sn 34%; stretches Sn–Se"}, {"frequency_cm-1": 230, "symmetry": "E", "area_percent_of_strongest": 2, "kinetic_energy_and_motion": "Se 54%, Sn 31%; stretches Sn–Se"}, {"frequency_cm-1": 241, "symmetry": "E", "area_percent_of_strongest": 2, "kinetic_energy_and_motion": "Se 43%, Ga 42%; stretches Ga–Se"}, {"frequency_cm-1": 251, "symmetry": "B", "area_percent_of_strongest": 2, "kinetic_energy_and_motion": "Ga 54%, Se 46%; stretches Ga–Se"}], "optical_modes_by_where_symmetry_allows_them": {"Raman": "3A", "Raman and infrared": "5B + 5E"}, "mean_electronic_permittivity": 7.6}, "structure": {"cell": {"a": 5.834, "c": 10.883}, "sites": [["Ag", "2a", 0, 0, 0], ["Ga", "2b", 0, 0, 0.5], ["Sn", "2c", 0, 0.5, 0.25], ["Se", "8g", 0.2153, 0.2519, 0.6329]], "relaxed_in": "r²SCAN+rVV10", "starting_structure": "a calculated one from the Materials Project"}, "ground_state": {"method": "r²SCAN+rVV10", "program": "dft", "energy_above_hull_meV_per_atom": 10, "magnetic_order": "none"}, "notes_on_the_results": {"notes": ["Its lines under 50 cm⁻¹ aren't counted among the strongest, in the shares or in the efficiencies. They lie close to the laser's own line, and their areas go nearly as the inverse square of an unsure frequency. As calculated, and in percent of the strongest line above 50 cm⁻¹, the area is 21 at 46 cm⁻¹.", "In the vibration at 174 cm⁻¹, with the largest move of an atom taken as 0.1 Å, the first-order changes of length include +0.05 Å for Ga–Se (2.41 Å long), +0.06 Å for Sn–Se (2.56 Å long) and −0.08 Å for Ag–Se (2.64 Å long).", "With a least direct gap of only 1.21 eV in r²SCAN+rVV10, the Raman strengths are rough, and in our test a gap of 1.2 eV gave ZnO the wrong strongest line. They grow fast as a gap narrows, so any error in the gap shows in them, and a laser of 2.33 eV that is near the real gap, or above it, gives other strengths, by resonance.", "Polar modes are given at their transverse frequencies, with only the Raman area that is scattered within about 15 cm⁻¹ of those. Their longitudinal and oblique waves scatter at other frequencies, up to 264 cm⁻¹, and are left out of the lines, the total and the shares."]}, "run_times": {"this_property": ["r²SCAN+rVV10 finite-difference Γ-point phonons with their ground state (7 atoms, 128 k-points): 2.0 min on 16 vCPUs (Intel Xeon).", "r²SCAN DFPT permittivity and Born charges with their ground state (7 atoms, 128 k-points, 432-point k-mesh for the density and further k-points of its own for the field's response): 70 s on 16 vCPUs (Intel Xeon).", "r²SCAN DFPT Raman tensors and χ⁽²⁾ with their ground state (7 atoms, 4×4×4 k-mesh, 9×9×9 k-mesh for the density and further k-points of its own for the field's response): 14 min on 16 vCPUs (Intel Xeon).", "Together these used 4.6 vCPU-hours."]}}